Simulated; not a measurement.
{"material": "amorphous SiO₂/largely crystalline HfO₂ with an oxide layer of 75% Sr and 25% Te", "family": "dipole layers between amorphous silica and largely crystalline hafnia", "design": {"dopant": "Te", "codopant": "Sr", "share": 75}, "added_cations_1e14_per_cm2": {"Sr": 5.44, "Te": 1.81}, "method": "Learned potentials made this structure. NEP89 quenched the two films, and PET-MAD relaxed them, and then, with every mass set to 25 u, melted the middle of the stack at 5000 K, held it at 3200 K for 4.5 ps, cooled it to 1400 K in 9 ps and then to 100 K, and relaxed it. r²SCAN at 500 eV (PAW, Γ point, dipole correction) then relaxed it for up to 12 steps, towards 0.12 eV/Å. Atoms tagged 0 stayed where the potentials put them, and those tagged 2 moved as one body. The undoped stacks' and crystalline oxides' values were calculated beforehand in the DFT code, with the same PAW files. A threshold shift is the vacuum step of a blank, which is the same stack with a layer of HfO₂, less this stack's.", "check_against_measurements": "This method missed its check: for six elements, differences between mean shifts were 0.32 V off, where 0.25 was allowed and predicting no change gives 0.44. That supports a large change's direction, and not its size. The other quantities are unchecked. Measured with Sr alone, in other stacks: the most negative of five caps of unknown dose (Kirsch et al., Applied Physics Letters, 2008), whose shifts were 0.25 to 0.6 V in size (Sivasubramani et al., VLSI Symposium 2007). No measured shift was compared for Te.", "limits": "There is no silicon channel, gate metal or fixed charge, and the layer was put at the interface by hand. The potentials have no explicit long-range electrostatics. PET-MAD's energies favour large dipoles more than r²SCAN's do, so it probably exaggerates differences between layers. The slab's free faces can set its gap. The melt's height is fixed by an assumed volume for each oxide, which the added thickness mostly repeats.", "note": "This is one small glass. Its step scatters from glass to glass by 0.6 to 1.2 V, depending on the layer, so only the mean of many is a prediction. A state's shares are as the DFT code divides it among the atoms, and another division would give other shares.", "zero_of_the_shifts": "The blank only adds HfO₂ to HfO₂, which should shift nothing, yet its vacuum step lies 0.26 ± 0.05 V from that of the stack with no layer, for an unknown cause. So the zero of these shifts is unsure by about that much, and those from the blank were mostly more negative than the measured ones.", "threshold_shift_of_all_cells_V": {"mean": -1.175, "standard_error": 0.09, "cells": 128, "mean_from_the_stack_with_no_layer": -0.911}, "r2SCAN": {"vacuum_step_hafnia_less_silica_eV": -0.692, "slab_gap_eV": 2.77, "highest_filled_state_shares": {"O": 0.94, "Si": 0.04, "Hf": 0.0, "Te": 0.0, "Sr": 0.01}, "lowest_empty_state_shares": {"O": 0.45, "Si": 0.03, "Hf": 0.0, "Te": 0.49, "Sr": 0.02}, "threshold_shift_V": -0.677, "largest_force_left_eV_per_angstrom": 0.069, "dopants": {"Sr": {"effective_coordination_number": 4.69, "oxygen_bond_angstrom": 2.467, "share_of_its_oxygens_on_Si": 0.52, "share_of_its_oxygens_on_Hf": 0.57}, "Te": {"effective_coordination_number": 3.65, "oxygen_bond_angstrom": 1.964, "share_of_its_oxygens_on_Si": 0.62, "share_of_its_oxygens_on_Hf": 0.38}}, "Si_O_Si_bridges": 38, "oxygens_on_one_Si": 20, "O_O_bonds": 0}, "structure_from_the_learned_potentials": {"cell_angstrom": [10.5, 10.5, 29.0], "elements": "O O Si O O O O Si Si O O Si O O O Si O O Si Si Si O O Si O O O Si O O Si Si O O O O O Si Si O O O Si Si O O Si O O Si O O O O O O O O O Si O Si Si O O O O Si Si O O Si Hf O O O Hf Hf O O O Hf O Hf O Hf Hf O O Hf Hf O O O O Hf O O O O Hf Hf O Hf Hf O O O O O O O O O Hf Hf Hf Hf O O O O O Hf O O Hf O O O O Hf O O O Hf Hf O O O Hf O O O O O O Te Sr Te O Sr Sr O O O O Sr O O Sr Sr", "tags": "100010111010110001101101111100110011101101010001000101011110010100001000112212121111212222222122211212122112112211121222122111111112122211221221111111111111111111", "positions_angstrom": [[1.343, 9.878, 13.114], [0.514, 7.755, 7.934], [7.578, 5.099, 5.973], [5.448, 2.96, 7.327], [1.824, 2.082, 12.565], [6.96, 9.418, 5.756], [5.304, 10.152, 10.301], [0.711, 0.927, 12.744], [2.58, 0.586, 9.371], [1.35, 4.02, 5.388], [9.948, 6.145, 14.437], [0.034, 3.964, 6.373], [1.296, 1.647, 9.305], [9.296, 8.086, 11.824], [3.249, 5.728, 5.619], [6.077, 6.374, 8.227], [7.47, 6.648, 5.399], [9.582, 5.876, 9.431], [10.253, 1.567, 9.842], [3.808, 7.034, 6.383], [6.198, 3.294, 10.571], [7.454, 4.319, 10.267], [5.039, 7.69, 5.554], [1.628, 9.189, 14.62], [1.675, 5.069, 13.386], [10.275, 0.861, 11.339], [6.772, 1.844, 10.231], [5.861, 4.653, 13.256], [6.71, 7.757, 7.66], [0.316, 5.029, 7.564], [6.603, 0.272, 9.71], [7.991, 9.091, 11.627], [4.504, 6.445, 7.757], [2.979, 3.756, 7.46], [0.361, 9.368, 15.606], [2.576, 0.023, 10.839], [5.97, 6.501, 9.832], [4.164, 3.02, 8.284], [9.05, 4.607, 10.283], [10.489, 1.252, 14.189], [4.05, 3.232, 5.136], [1.688, 6.112, 9.687], [5.555, 2.891, 5.721], [1.563, 9.031, 19.152], [9.461, 0.794, 8.567], [3.743, 1.508, 8.692], [9.966, 0.881, 7.037], [6.675, 8.099, 11.816], [0.534, 10.145, 6.725], [2.902, 4.169, 5.869], [2.411, 9.718, 8.464], [4.024, 7.812, 11.42], [6.595, 4.036, 5.209], [5.798, 3.404, 12.162], [0.008, 2.388, 6.761], [9.85, 3.181, 10.043], [7.92, 9.898, 10.234], [1.51, 5.421, 15.998], [1.738, 7.585, 14.282], [0.559, 6.25, 8.575], [9.084, 4.483, 5.807], [5.45, 7.142, 11.252], [1.488, 8.949, 7.379], [4.773, 3.664, 9.718], [8.576, 0.774, 6.227], [6.12, 1.372, 5.546], [6.996, 5.216, 7.508], [7.029, 0.372, 6.482], [1.178, 6.062, 14.523], [2.605, 8.134, 6.493], [6.599, 0.377, 8.106], [6.583, 7.89, 6.035], [4.482, 0.292, 16.304], [7.82, 10.166, 12.842], [6.502, 5.516, 23.856], [1.583, 0.268, 22.05], [4.537, 4.301, 16.456], [2.694, 9.015, 22.332], [3.283, 3.573, 18.016], [9.36, 3.766, 21.851], [0.973, 3.971, 18.881], [1.754, 2.017, 18.495], [5.517, 5.912, 12.319], [4.331, 3.796, 19.819], [4.06, 2.018, 23.82], [1.79, 5.646, 18.102], [0.108, 0.264, 23.437], [4.113, 0.268, 21.856], [9.309, 2.017, 23.811], [2.697, 2.018, 22.341], [7.944, 5.515, 22.328], [9.307, 5.52, 23.807], [6.504, 9.011, 23.856], [8.331, 1.941, 20.163], [1.251, 2.016, 23.864], [5.359, 0.262, 23.441], [4.111, 3.765, 21.857], [2.812, 5.57, 20.092], [5.596, 0.104, 14.421], [6.83, 3.763, 22.049], [4.264, 6.965, 19.461], [5.357, 7.263, 23.434], [2.791, 9.39, 20.18], [5.358, 3.764, 23.442], [7.946, 2.015, 22.334], [0.172, 8.72, 19.973], [5.436, 5.457, 19.807], [1.58, 3.766, 22.05], [5.717, 0.362, 18.032], [8.539, 5.417, 20.214], [9.358, 7.264, 21.845], [6.83, 0.264, 22.047], [10.426, 6.371, 18.35], [2.226, 7.735, 18.428], [9.617, 3.618, 19.71], [0.105, 3.766, 23.439], [6.962, 9.187, 18.283], [2.694, 5.517, 22.334], [1.25, 5.518, 23.858], [9.362, 0.269, 21.849], [0.288, 1.841, 19.87], [4.108, 7.263, 21.85], [6.503, 2.012, 23.86], [9.632, 0.196, 19.756], [2.97, 1.99, 20.218], [8.703, 0.053, 17.933], [4.395, 0.415, 19.664], [7.882, 7.429, 18.095], [8.084, 0.547, 15.474], [3.271, 0.602, 17.983], [0.768, 1.968, 16.709], [0.105, 7.265, 23.431], [5.45, 2.195, 19.788], [1.577, 7.266, 22.039], [4.06, 9.013, 23.806], [7.944, 9.014, 22.326], [10.019, 0.541, 16.142], [4.276, 2.216, 15.931], [6.828, 7.265, 22.039], [1.252, 9.012, 23.856], [9.192, 7.218, 19.647], [9.309, 9.016, 23.802], [4.059, 5.518, 23.812], [3.913, 6.026, 17.592], [2.978, 9.864, 15.209], [6.285, 4.285, 17.044], [5.3, 8.759, 19.397], [7.173, 9.6, 14.675], [4.345, 10.19, 12.33], [8.622, 6.341, 13.011], [0.902, 10.368, 18.411], [1.923, 2.937, 14.801], [7.118, 2.235, 17.986], [8.961, 3.602, 17.91], [7.393, 4.885, 13.869], [8.114, 9.112, 20.14], [4.783, 4.538, 14.443], [8.41, 5.483, 16.706], [9.446, 5.042, 11.869], [6.124, 9.11, 16.396], [1.711, 8.242, 11.048], [2.13, 4.143, 11.218]]}, "structure_after_r2SCAN": {"cell_angstrom": [10.5, 10.5, 29.0], "elements": "O O Si O O O O Si Si O O Si O O O Si O O Si Si Si O O Si O O O Si O O Si Si O O O O O Si Si O O O Si Si O O Si O O Si O O O O O O O O O Si O Si Si O O O O Si Si O O Si Hf O O O Hf Hf O O O Hf O Hf O Hf Hf O O Hf Hf O O O O Hf O O O O Hf Hf O Hf Hf O O O O O O O O O Hf Hf Hf Hf O O O O O Hf O O Hf O O O O Hf O O O Hf Hf O O O Hf O O O O O O Te Sr Te O Sr Sr O O O O Sr O O Sr Sr", "tags": "100010111010110001101101111100110011101101010001000101011110010100001000112212121111212222222122211212122112112211121222122111111112122211221221111111111111111111", "positions_angstrom": [[1.306, 9.857, 12.948], [0.514, 7.755, 7.934], [7.578, 5.099, 5.973], [5.448, 2.96, 7.327], [1.841, 2.071, 12.4], [6.96, 9.418, 5.756], [5.304, 10.213, 10.316], [0.73, 0.917, 12.604], [2.574, 0.588, 9.357], [1.35, 4.02, 5.388], [9.953, 6.182, 14.265], [0.034, 3.964, 6.373], [1.306, 1.664, 9.256], [9.266, 8.044, 11.767], [3.249, 5.728, 5.619], [6.077, 6.374, 8.227], [7.47, 6.648, 5.399], [9.594, 5.904, 9.418], [10.262, 1.6, 9.791], [3.808, 7.034, 6.383], [6.239, 3.288, 10.519], [7.458, 4.324, 10.156], [5.039, 7.69, 5.554], [1.601, 9.171, 14.438], [1.632, 5.094, 13.12], [10.254, 0.864, 11.249], [6.838, 1.85, 10.184], [5.909, 4.642, 13.195], [6.71, 7.757, 7.66], [0.316, 5.029, 7.564], [6.616, 0.277, 9.703], [8.005, 9.108, 11.547], [4.504, 6.445, 7.757], [2.979, 3.756, 7.46], [0.337, 9.349, 15.418], [2.547, 0.0, 10.808], [5.997, 6.517, 9.82], [4.164, 3.02, 8.284], [9.048, 4.616, 10.236], [10.519, 1.246, 14.035], [4.05, 3.232, 5.136], [1.716, 6.1, 9.646], [5.555, 2.891, 5.721], [1.492, 9.032, 18.821], [9.461, 0.794, 8.567], [3.743, 1.508, 8.692], [9.966, 0.881, 7.037], [6.646, 8.2, 11.78], [0.534, 10.145, 6.725], [2.902, 4.169, 5.869], [2.411, 9.718, 8.464], [4.028, 7.756, 11.399], [6.595, 4.036, 5.209], [5.852, 3.407, 12.1], [0.008, 2.388, 6.761], [9.87, 3.21, 9.972], [7.927, 9.853, 10.126], [1.538, 5.389, 15.732], [1.737, 7.58, 14.058], [0.559, 6.25, 8.575], [9.084, 4.483, 5.807], [5.487, 7.167, 11.233], [1.488, 8.949, 7.379], [4.787, 3.66, 9.702], [8.576, 0.774, 6.227], [6.12, 1.372, 5.546], [6.996, 5.216, 7.508], [7.029, 0.372, 6.482], [1.168, 6.061, 14.291], [2.605, 8.134, 6.493], [6.599, 0.377, 8.106], [6.583, 7.89, 6.035], [4.458, 0.305, 16.061], [7.906, 10.26, 12.687], [6.429, 5.5, 23.537], [1.51, 0.252, 21.731], [4.474, 4.334, 16.244], [2.621, 8.999, 22.012], [3.208, 3.595, 17.751], [9.287, 3.75, 21.532], [0.905, 3.973, 18.624], [1.715, 2.045, 18.24], [5.71, 5.941, 12.272], [4.326, 3.804, 19.526], [3.987, 2.002, 23.501], [1.743, 5.642, 17.843], [0.034, 0.248, 23.118], [4.04, 0.252, 21.537], [9.235, 2.001, 23.492], [2.624, 2.001, 22.021], [7.871, 5.499, 22.009], [9.234, 5.504, 23.488], [6.43, 8.995, 23.537], [8.266, 1.914, 19.828], [1.178, 2.0, 23.545], [5.286, 0.246, 23.122], [4.037, 3.749, 21.537], [2.753, 5.565, 19.792], [5.666, 0.217, 14.228], [6.756, 3.747, 21.73], [4.209, 6.978, 19.21], [5.284, 7.246, 23.115], [2.712, 9.391, 19.858], [5.285, 3.748, 23.122], [7.873, 1.998, 22.014], [0.11, 8.719, 19.653], [5.389, 5.49, 19.57], [1.507, 3.75, 21.731], [5.674, 0.338, 17.766], [8.47, 5.396, 19.878], [9.284, 7.248, 21.526], [6.757, 0.248, 21.727], [10.37, 6.359, 18.048], [2.155, 7.738, 18.104], [9.538, 3.595, 19.393], [0.032, 3.749, 23.12], [6.91, 9.161, 18.024], [2.621, 5.501, 22.015], [1.177, 5.502, 23.539], [9.289, 0.253, 21.53], [0.232, 1.826, 19.584], [4.035, 7.247, 21.531], [6.43, 1.996, 23.541], [9.571, 0.19, 19.467], [2.937, 1.989, 19.924], [8.644, -0.007, 17.656], [4.346, 0.411, 19.379], [7.819, 7.414, 17.796], [8.095, 0.74, 15.287], [3.222, 0.602, 17.706], [0.757, 2.005, 16.461], [0.032, 7.249, 23.112], [5.411, 2.194, 19.465], [1.504, 7.25, 21.72], [3.987, 8.997, 23.487], [7.871, 8.998, 22.007], [10.036, 0.55, 15.98], [4.246, 2.222, 15.695], [6.755, 7.249, 21.72], [1.179, 8.996, 23.537], [9.134, 7.198, 19.334], [9.236, 9.0, 23.482], [3.985, 5.502, 23.492], [3.878, 6.04, 17.338], [2.982, 9.837, 14.958], [6.192, 4.289, 16.893], [5.244, 8.764, 19.142], [7.249, 9.744, 14.511], [4.288, 10.12, 12.323], [8.566, 6.348, 12.931], [0.831, 10.371, 18.074], [1.908, 2.975, 14.594], [7.084, 2.192, 17.612], [8.935, 3.543, 17.573], [7.401, 4.838, 13.89], [8.048, 9.096, 19.843], [4.701, 4.564, 14.245], [8.325, 5.454, 16.442], [9.369, 5.029, 11.823], [6.099, 9.112, 16.114], [1.711, 8.187, 11.016], [2.224, 4.107, 11.053]]}, "run_times": ["melt and quench of 2 cells with the learned potential PET-MAD, 64 runs (162 atoms): 2,706 to 5,179 s each on 4 vCPUs (AMD EPYC, Intel Xeon).", "r²SCAN relaxation, 128 runs (162 atoms): 121 to 1,333 s each on 16 vCPUs (AMD EPYC, Intel Xeon).", "HSE06 single point, 4 runs (162 atoms): 609 to 1,243 s each on 16 vCPUs (AMD EPYC, Intel Xeon)."]}